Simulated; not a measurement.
{"formula": "Sc2Mo3O12", "space_group": "Pbcn", "property": "orbital make-up of the electronic states", "method": {"name": "r²SCAN, with Löwdin's projections of the states", "program": "our DFT code", "known_error": "In our tests on 61 crystals, our DFT code and VASP agreed within 0.05 eV on a centre and 1 point on a share nine times in ten, but another choice of orbitals often changes a share by 10 to 60% of itself, and typically moves a centre by 0.1 eV, or by 0.3 for an early metal's d and 0.7 for a metal's p."}, "notes": ["Our DFT code projects the states on free atoms' orbitals, made orthogonal by Löwdin's method, and our own script averages over energy, so counts and shares are approximate.", "A shell's centre is the mean energy of the middle 80% of its filled states, over all its element's atoms, and its marks are the means around their 10% and 90% points. Its count includes its share of the bonds, so a formally empty shell has one too.", "What a shell has below the lowest energy that is counted, as in the 2s bands of N, O and F, is left out, so its count can be short.", "Energies are from the valence-band top, and states are counted down to −12 eV. A shell may have gaps between its marks, so its centre is a mean and needn't be a level. Weight in a distant band can pull a mark far out, and the centre too.", "The shares of the highest filled and the lowest empty state are means over any states that are degenerate with them. Those within 0.3 eV can differ, since a flatter band nearby can outweigh that state.", "The rest of the states lies in shells that aren't named, such as most elements' outer s, or in no orbital, as between the atoms. Most metals' empty p shells aren't projected on, so their neighbours' counts and shares take in part of that weight.", "The d shell of Sc is wide enough to take in part of the neighbours' states, so its weight in the filled states can be too high.", "The remaining notes are on the crystal's structure and ground state.", "In a wide-gap oxide of Ti, V, Nb, Ta, Mo or W, the gap in r²SCAN is typically 0 to 15% below the measured edge of absorption, by our tests."], "structure": {"cell": {"a": 13.301, "b": 9.594, "c": 9.684}, "sites": [["Sc", "8d", 0.1189, 0.2492, 0.0349], ["Mo", "4c", 0, 0.9756, 0.25], ["Mo", "8d", 0.1448, 0.3969, 0.3805], ["O", "8d", 0.0277, 0.3233, 0.4233], ["O", "8d", 0.0589, 0.1296, 0.8752], ["O", "8d", 0.091, 0.0827, 0.171], ["O", "8d", 0.1404, 0.4215, 0.9074], ["O", "8d", 0.1704, 0.3639, 0.205], ["O", "8d", 0.2389, 0.3227, 0.4856]], "relaxed_in": "r²SCAN", "starting_structure": "a calculated one from the Materials Project"}, "values": {"filled_shells": {"Sc 3d": {"electrons_per_atom": 1.1, "centre_eV": -2.51, "lower_mark_eV": -4.0, "upper_mark_eV": -0.9}, "Mo 4d": {"electrons_per_atom": 3.4, "centre_eV": -3.49, "lower_mark_eV": -4.1, "upper_mark_eV": -2.7}, "O 2p": {"electrons_per_atom": 4.8, "centre_eV": -1.78, "lower_mark_eV": -3.9, "upper_mark_eV": -0.3}}, "shares_within_0.3_eV_of_the_valence_band_top_percent": {"O 2p": 98, "the rest": 1}, "shares_within_0.3_eV_of_the_conduction_band_bottom_percent": {"Mo 4d": 47, "Sc 3d": 28, "O 2p": 22, "the rest": 3}, "shares_of_the_highest_filled_state_percent": {"O 2p": 99, "the rest": 1}, "shares_of_the_lowest_empty_state_percent": {"Mo 4d": 47, "Sc 3d": 33, "O 2p": 17, "the rest": 3}}, "ground_state": {"method": "r²SCAN", "program": "our DFT code", "energy_above_hull_meV_per_atom": 0, "magnetic_order": "none"}, "run_times": {"this_property": ["Our DFT code, r²SCAN single point with density of states (68 atoms, 3×3×3 k-mesh, 180-point k-mesh for the density of states): 3.5 min on 16 vCPUs (AMD EPYC)."]}}